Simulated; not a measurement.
{"formula": "SnGe5Te7", "space_group": "Cmc2_1", "property": "Bader charges", "method": {"name": "r²SCAN+rVV10, with Bader's analysis of the density", "program": "our DFT code", "known_error": "In our tests on over 100 crystals, our DFT code's and VASP's mean charges of an element differed by 0.01 e in the median, and by about 0.3 e at most, in perchlorates, where our DFT code's match a calculation with all the electrons."}, "notes": ["Sites are numbered by element in the order of the structure's list, and are given only where an element's atoms differ by 0.05 e or more.", "A Bader charge is not an oxidation state: in a salt it's usually smaller, and in an alloy it also counts how the atoms share the space.", "Our own script averages the atoms' charges, and gives any maximum of the density on a bond between two like atoms of a non-metal or metalloid to those atoms.", "Electrons between the atoms, as in an electride, count as an atom's unless the density has a maximum there.", "The values leave out spin–orbit coupling."], "values": {"mean_charges_e": {"Sn": 0.66, "Ge": 0.4, "Te": -0.38}, "charges_of_unlike_sites_e": {"Te1": -0.34, "Te2": -0.41, "Te3": -0.37, "Te4": -0.37, "Te5": -0.37, "Te6": -0.36, "Te7": -0.47}, "mean_basin_volumes_Å3": {"Sn": 26.3, "Ge": 19.7, "Te": 33.9}}, "structure": {"cell": {"a": 4.103, "b": 13.884, "c": 25.43}, "sites": [["Sn", "4a", 0, 0.1641, 0], ["Ge", "4a", 0, 0.0001, 0.2676], ["Ge", "4a", 0, 0.2633, 0.3521], ["Ge", "4a", 0, 0.283, 0.6991], ["Ge", "4a", 0, 0.427, 0.1332], ["Ge", "4a", 0, 0.4517, 0.9185], ["Te", "4a", 0, 0.0885, 0.1691], ["Te", "4a", 0, 0.101, 0.8862], ["Te", "4a", 0, 0.1739, 0.4505], ["Te", "4a", 0, 0.1959, 0.6012], ["Te", "4a", 0, 0.3681, 0.8119], ["Te", "4a", 0, 0.3621, 0.2416], ["Te", "4a", 0, 0.4791, 0.5255]], "relaxed_in": "r²SCAN+rVV10", "starting_structure": "a calculated one from the Alexandria database"}, "ground_state": {"method": "r²SCAN+rVV10", "program": "our DFT code", "energy_above_hull_meV_per_atom": 53, "magnetic_order": "none"}, "run_times": {"this_property": ["Our DFT code, r²SCAN+rVV10 single point with Bader charges (26 atoms, 160 k-points): 2.8 min on 16 vCPUs (Intel Xeon)."]}}